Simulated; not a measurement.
{"formula": "Cu2HfSe3", "space_group": "C2/m", "property": "point defect", "of": {"defect": "Fe on Hf's site"}, "method": {"name": "DD-RSH-CAM supercell at one k-point, with the atoms held where r²SCAN left them after a search in PBEsol, and corrected for its size", "program": "VASP 6.6.1, with our DFT code for the band gap and the permittivities, our DFT code for the step to the valence-band top, and pydefect 0.10.1 for the correction", "known_error": "Only four levels of V to Ni in semiconductors were checked, which were 0.5 eV from measured ones on average and up to 1.2. Any check of this hybrid's levels against measurement, here or in the notes, used r²SCAN's step from the supercell's highest filled level to the valence-band top. None was repeated with the hybrid's own step, which is used here. That step is calculated in our DFT code, and is taken to be the same in VASP."}, "notes": ["Charges from +2 to −4 were calculated, in a supercell of 48 atoms whose images lie 10.3 Å apart. There, at one mean-value k-point, away from Γ, VASP relaxed 39 defect structures with PBEsol, and then, with r²SCAN, the best at each charge that the defect held. A relaxation stops, often at its first step in the second functional, once it is predicted to gain under 4 meV more in the first or 8 meV in the second, and that gain is counted. One that runs out of steps may have up to 50 meV left. The size correction (after Kumagai and Oba) uses a static permittivity of 10 to 22 by axis.", "Where Fe has a partly filled d or f shell, its levels are less sure, since its structures and spins come from semilocal functionals, and a hybrid too can misplace such a shell.", "Only the nearest neighbours are listed, so longer bonds may be left out.", "The remaining notes are on the crystal's structure and ground state.", "r²SCAN puts Cu's and Ag's filled d levels too high, so such a compound's gap is typically 0.6 to 1.1 eV too narrow, and can close."], "caution": "Some of these results are doubtful; see the notes after them.", "structure": {"cell": {"a": 19.151, "b": 3.855, "c": 6.842, "beta": 96.83}, "sites": [["Cu", "4i", 0.045, 0, 0.1596], ["Cu", "4i", 0.2906, 0, 0.5587], ["Hf", "4i", 0.3524, 0, 0.9525], ["Se", "4i", 0.0848, 0, 0.8328], ["Se", "4i", 0.2459, 0, 0.2153], ["Se", "4i", 0.4161, 0, 0.6451]], "relaxed_in": "r²SCAN", "starting_structure": "a calculated one, made by putting other elements into a structure from the Materials Project or the Crystallography Open Database and relaxing it with the learned potential PET-OMat"}, "values": {"host_band_gap_eV": 1.46, "stable_charges": [0, -1, -2], "transition_levels": [{"charges": "0/-1", "above_valence_band_eV": null, "below_conduction_band_eV": null}, {"charges": "-1/-2", "above_valence_band_eV": 0.96, "below_conduction_band_eV": 0.5}]}, "ground_state": {"method": "r²SCAN", "program": "our DFT code", "energy_above_hull_meV_per_atom": 0, "magnetic_order": "none"}, "notes_on_the_results": {"notes": ["VASP then ran DD-RSH-CAM on five of the defect's structures and on the perfect cell, with the atoms held. Those are the states that were stable in r²SCAN or might become so, with any other spin that lay lowest in PBEsol but that neither of the two could hold, and the hybrid hasn't tested any other charge. The valence-band top is the perfect cell's highest level, moved by DD-RSH-CAM's own step from its k-point to the true top, and the gap of 1.5 eV is DD-RSH-CAM's by our DFT code. These values leave out spin–orbit coupling, which narrows the ground state's gap by 0.04 eV. The step from the perfect cell's highest filled level to the valence-band top is 0.25 eV, by two DD-RSH-CAM runs in our DFT code on r²SCAN's structures: the perfect supercell at its one k-point, and the crystal's own cell on a k-mesh. Having only one k-point shifts that level, usually downwards through the exact exchange, and counting the step from it cancels that error. DD-RSH-CAM's share of exact exchange falls from 100% at short range to 10% at long range, which is the inverse of the crystal's electronic permittivity, and is half way between at 0.4 Å. Where a band edge is made of d levels whose shell isn't full, DD-RSH-CAM's gap can be far too wide: by 1 to 3 eV in the monoxides from MnO to NiO (Liu et al., 2020, J. Phys.: Condens. Matter 32, 015502). In our tests it is 0.7 eV too wide in TiO₂, whose shell is empty, and in LiCoO₂, whose cobalt has no moment, it is 6.5 eV where HSE06 gives 4.2. In our tests DD-RSH-CAM gives Cu₂O its measured gap, but makes those of CuCl, CuBr and CuI 0.5 to 0.8 eV too wide.", "A carrier is widely spread in the hybrid. In so small a cell its exchange with itself and the size correction then make its level too deep, so that isn't settled. In our tests such acceptors came out 0.15 to 0.35 eV deeper than measured.", "As the Fermi level rises through the gap, the defect's charge goes from 0 to −1, then −2. (0/−1) isn't settled, and came out 0.15 eV above the valence-band top and 1.31 eV below the conduction-band bottom. (−1/−2) lies 0.96 eV above the valence-band top and 0.50 eV below the conduction-band bottom. No positive state was found to be stable in the gap.", "Counting from the valence-band top, the study from r²SCAN's energies, in HSE06's gap of 1.3 eV, has (0/−1) at 0.06 eV. That puts (0/−1) 1.21 eV below HSE06's conduction-band bottom.", "At a charge of −2, with four unpaired electrons and 96% of the atoms' spin on one Fe, it has 5 Se at 2.45 to 2.93 Å and 3 Cu at 2.68 to 2.93 Å, where Hf had 6 Se at 2.55 to 2.87 Å and 3 Cu at 2.81 to 2.92 Å (of which 1 Se is now 3.16 Å away), and lies 0.3 Å off the site. At a charge of −1, with five unpaired electrons and 87% of the atoms' spin on one Fe, it has 5 Se at 2.41 to 3.02 Å and 3 Cu at 2.71 to 2.78 Å, where Hf had 6 Se at 2.55 to 2.87 Å and 3 Cu at 2.81 to 2.92 Å (of which 1 Se is now 3.09 Å away). At a charge of 0, with four unpaired electrons and 85% of the atoms' spin on one Fe, it has 5 Se at 2.41 to 3.03 Å and 3 Cu at 2.76 to 2.84 Å, where Hf had 6 Se at 2.55 to 2.87 Å and 3 Cu at 2.81 to 2.92 Å (of which 1 Se is now 3.09 Å away).", "In DD-RSH-CAM some of the charge is in a band at a charge of +1, so that state is left out.", "At a charge of −2, DD-RSH-CAM leaves a force of 0.9 eV/Å, net of any in the perfect cell, on an atom, so that state might gain up to some tenths of an eV by relaxing. At a charge of 0 a carrier has a wide orbital, which in so small a cell gains up to 0.19 eV too much by exchange with itself, so it may be bound that much less.", "In r²SCAN another spin lay about as low at a charge of 0. The hybrid may not have been run with that spin, so such a charge may be more stable than it seems here."]}, "run_times": {"this_property": ["Our DFT code, r²SCAN DFPT permittivity and Born charges with their ground state (12 atoms, 135 k-points, 600-point k-mesh for the density and further k-points of its own for the field's response): 3.0 min on 16 vCPUs (AMD EPYC).", "Our DFT code, RPA@r²SCAN dielectric matrix at one q-point with its ground state (12 atoms, 4 k-points, 1,046 empty bands, 150 eV screening cutoff): 38 s on 16 vCPUs (Intel Xeon).", "Our DFT code, DD-RSH-CAM single point (12 atoms, 64 k-points): 4.2 min on 16 vCPUs (Intel Xeon).", "Our DFT code, DD-RSH-CAM's screened stand-in single point with band energies (12 atoms, 64 k-points, bands at 3 k-points): 4.2 min on 16 vCPUs (Intel Xeon).", "Our DFT code, r²SCAN single point (12 atoms, 36 k-points): 31 s on 4 vCPUs (Intel Xeon).", "Our DFT code, HSE06 single point with band energies (12 atoms, 64 k-points, bands at 3 k-points): 5.1 min on 16 vCPUs (Intel Xeon).", "Our DFT code, r²SCAN single point with band energies (12 atoms, 100 k-points, bands at 4 k-points): 23 s on 4 vCPUs (Intel Xeon).", "Our DFT code, r²SCAN DFPT Γ-point phonons, permittivity and Born charges with their ground state (12 atoms, 135 k-points, 600-point k-mesh for the density and further k-points of its own for the field's response): 11 min on 16 vCPUs (Intel Xeon).", "pydefect, finite-size charge corrections, 46 runs: 1 to 4 s each on 4 vCPUs, summing to 94 s.", "Our DFT code, DD-RSH-CAM single point of the perfect supercell for the step to the valence-band top (48 atoms, 1 k-point): 1.8 min on 16 vCPUs (Intel Xeon).", "Our DFT code, DD-RSH-CAM single point with band edges for the step to the valence-band top (12 atoms, 84 k-points): 47 s on 16 vCPUs (Intel Xeon).", "Its runs, timed or not, include those on the perfect crystal, and the semilocal search for the defect's structures."]}}